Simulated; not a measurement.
{"formula": "W2RhIr5", "space_group": "Amm2", "property": "relaxed structure and formation energy", "method": {"name": "r²SCAN", "program": "dft", "known_error": "On alloys and other crystals with few anions or none in our tests, it missed measured formation enthalpies by 0.05 eV per atom and volumes by 1.5% on average. Its competing phases and elements may have used any of our builds. Put on one zero, their energies agreed within 0.13 meV per atom in nine of ten, but about one magnetic run in fifty ended in another state."}, "notes": ["A learned potential took the relaxation's first steps, and DFT finished it. No distortion of lower symmetry was looked for, except any that an order of spins or orbitals brings, so the crystal may be unstable against one.", "The values with spin–orbit coupling rest on a further run, with no atom moved. All the others leave it out.", "The hull is built from a list of measured and predicted phases of these elements, in the same method. Most of those were relaxed by a learned potential and then loosely by DFT, which in a few left the potential's cell as it was.", "In our tests the cohesive energies of 22 transition metals missed by 0.4 eV per atom on average, and a compound carries its elements' errors in proportion.", "The states at the Fermi level are averaged over about 0.1 eV.", "A label such as W1 counts that element's sites, in the structure's order.", "The formation energy is relative to bcc W, fcc Rh and fcc Ir.", "Our list of phases has no other structure of this formula, so none was compared."], "values": {"formation_energy_eV_per_atom": -0.359, "energy_above_hull_meV_per_atom": 0, "cohesive_energy_eV_per_atom": 7.48, "band_gap_eV": 0.0, "states_at_fermi_level_per_eV_per_atom": 0.54, "unenhanced_sommerfeld_coefficient_mJ_per_K2_per_mol_of_atoms": 1.28, "density_g_per_cm3": 20.67, "volume_Å3_per_atom": 14.37, "magnetic_order": "none", "formation_energy_with_spin_orbit_eV_per_atom": -0.352, "band_gap_with_spin_orbit_eV": 0.0, "states_at_fermi_level_with_spin_orbit_per_eV_per_atom": 0.54, "dimensions_of_bonding": 3, "is_polar": true, "nearest_neighbours_Å": {"Ir–Ir": 2.7, "Rh–Ir": 2.71, "W–Ir": 2.71, "W–Rh": 2.71}, "neighbours": {"W1": "10 Ir (4 at 2.71, 2 at 2.72 and 4 at 2.75 Å) and 2 Rh at 2.75 Å [anticuboctahedron]", "W2": "2 Rh at 2.71 Å and 10 Ir at 2.71 to 2.76 Å [anticuboctahedron]", "Rh": "4 W (2 at 2.71 and 2 at 2.75 Å) and 8 Ir (4 at 2.71 and 4 at 2.75 Å) [anticuboctahedron]", "Ir1": "8 Ir (4 at 2.70, 2 at 2.74 and 2 at 2.76 Å) and 4 W (2 at 2.72 and 2 at 2.75 Å) [anticuboctahedron]", "Ir2": "6 Ir at 2.70 to 2.76 Å, 4 W (2 at 2.71 and 2 at 2.75 Å) and 2 Rh at 2.75 Å [anticuboctahedron]", "Ir3": "2 Rh at 2.71 Å, 4 W (2 at 2.71, 1 at 2.74 and 1 at 2.76 Å) and 6 Ir (2 at 2.71, 2 at 2.74 and 2 at 2.76 Å) [anticuboctahedron]"}, "shortest_distances_of_other_pairs_Å": {"W–W": 3.85}, "lowest_mixture_of_other_formulas": [{"formula": "WIr3", "space_group": "P6_3/mmc", "share_of_atoms": 0.5, "formation_energy_eV_per_atom": -0.367, "structure_is_from": "the Materials Project"}, {"formula": "WRhIr2", "space_group": "Ama2", "share_of_atoms": 0.5, "formation_energy_eV_per_atom": -0.35, "structure_is_from": "OQMD"}], "energy_above_that_mixture_meV_per_atom": 0}, "structure": {"cell": {"a": 4.389, "b": 5.504, "c": 9.52}, "sites": [["W", "2a", 0, 0, 0], ["W", "2b", 0.5, 0, 0.3325], ["Rh", "2a", 0, 0, 0.4986], ["Ir", "2b", 0.5, 0, 0.8312], ["Ir", "4d", 0, 0.2489, 0.7493], ["Ir", "4e", 0.5, 0.249, 0.5818]], "relaxed_in": "r²SCAN", "before_relaxation": {"source": "a calculated one from the Open Quantum Materials Database", "space_group": "Amm2", "cell": {"a": 4.419, "b": 5.548, "c": 9.594}, "sites": [["W", "2a", 0, 0, 0], ["W", "2b", 0.5, 0, 0.3329], ["Rh", "2a", 0, 0, 0.499], ["Ir", "2b", 0.5, 0, 0.8319], ["Ir", "4d", 0, 0.2494, 0.7498], ["Ir", "4e", 0.5, 0.2492, 0.5823]]}}, "notes_on_the_results": {"notes": ["The relaxed crystal is itself among the listed phases, one from OQMD.", "No lower state came from starting with parallel or opposed spins."]}, "run_times": {"relaxation_and_ground_state": ["The learned potential PET-MAD, first guess at the structure, which DFT may not use (8 atoms): 9 s on 4 vCPUs (Intel Xeon).", "r²SCAN single point, 9 runs (8 atoms): from 13 s (80 k-points, spin-polarised) to 32 s (768 k-points) on 4 vCPUs (AMD EPYC), summing to 2.8 min.", "r²SCAN single point, 5 runs (16 atoms, spin-polarised, light settings): from 15 s (144 k-points) to 25 s (168 k-points) on 16 vCPUs (AMD EPYC), summing to 96 s.", "r²SCAN relaxation, 2 runs (8 atoms): 12 s (336 k-points, 5 steps) and 14 s (768 k-points, 3 steps) on 16 vCPUs (AMD EPYC).", "r²SCAN single point with band energies (8 atoms, 360 k-points, bands at 317 k-points): 15 s on 16 vCPUs (AMD EPYC).", "r²SCAN single point with density of states (8 atoms, 189 k-points, 1,512-point k-mesh for the density of states): 14 s on 16 vCPUs (AMD EPYC).", "r²SCAN+SOC single point with density of states (8 atoms, 189 k-points, 1,512-point k-mesh for the density of states): 36 s on 16 vCPUs (AMD EPYC).", "Together these used 62 vCPU-minutes."]}}